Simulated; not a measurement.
{"formula": "Ba3YbNb2O9", "space_group": "P-3m1", "property": "Bader charges", "method": {"name": "r²SCAN, with Bader's analysis of the density", "program": "our DFT code", "known_error": "In our tests on over 100 crystals, our DFT code's and VASP's mean charges of an element differed by 0.01 e in the median, and by about 0.3 e at most, in perchlorates, where our DFT code's match a calculation with all the electrons."}, "notes": ["A Bader charge is not an oxidation state: in a salt it's usually smaller, and in an alloy it also counts how the atoms share the space.", "Our own script averages the atoms' charges, and gives any maximum of the density on a bond between two like atoms of a non-metal or metalloid to those atoms.", "The values leave out spin–orbit coupling.", "The remaining notes are on the crystal's structure and ground state.", "r²SCAN binds trivalent Yb too weakly, by about 0.6 eV for each Yb atom beyond its usual error, and divalent YbCl₂ by 0.4, in our tests against measurement. It also puts Yb's filled 4f levels too high, which narrows the gap of a compound of divalent Yb or closes it.", "r²SCAN can give a metal moments that are too large, or that the real one lacks, and can choose the wrong order."], "caution": "Some of these results are doubtful; see the notes after them.", "values": {"mean_charges_e": null}, "structure": {"cell": {"a": 5.91, "c": 7.263}, "sites": [["Ba", "1a", 0, 0, 0], ["Ba", "2d", "1/3", "2/3", 0.3292], ["Yb", "1b", 0, 0, 0.5], ["Nb", "2d", "1/3", "2/3", 0.8324], ["O", "3e", 0.5, 0, 0], ["O", "6i", 0.1758, 0.8242, 0.683]], "relaxed_in": "r²SCAN", "starting_structure": "a guess, made by putting other elements into another crystal's structure, and relaxing or resizing it with learned potentials"}, "ground_state": {"method": "r²SCAN", "program": "our DFT code", "energy_above_hull_meV_per_atom": 0, "magnetic_order": "ferrimagnetic", "kind_of_order_is_decided_in_this_method": false}, "notes_on_the_results": {"notes": ["A run for this analysis departs from the ground state's: a moment differs by 0.88 μB. So one of the two isn't converged, or they are in different states. For that reason its figures, which follow, don't count as the crystal's values.", "Bader charges, in e, as each element's mean: Ba +1.58, Yb +1.88, Nb +2.75 and O −1.35.", "The atoms' regions have mean volumes, in Å³, of: Ba 22.5, Yb 12.3, Nb 9.2 and O 13.5.", "The remaining notes are on the crystal's structure and ground state.", "With an open 4f shell on Yb, the crystal may really have a gap: in our tests r²SCAN left none in NaYbS₂, to which HSE06 gave 2.2 eV."]}, "run_times": {"this_property": ["Our DFT code, r²SCAN single point with Bader charges (15 atoms, 576 k-points, spin-polarised): 8.0 min on 16 vCPUs (Intel Xeon)."]}}